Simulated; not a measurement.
{"title": "Electromigration: the electrons' wind on Ti as it jumps into a vacancy of Ti5Si3", "method": "Plane-wave PAW DFT, at 570 eV with a Fermi–Dirac smearing of 0.1 eV and no spin–orbit coupling, in a cell of 144 sites at the cold lattice. r²SCAN relaxed this named jump's ends, from shaken starts, and its path, by a nudged elastic band of five images that also tried three routes to the side, and searched its start and top for lower electronic states. Other routes through the crystal weren't searched here. On a spline through that band, and with no further relaxation, 21 images (half of them by symmetry) gave self-consistent Hamiltonians on 4×4×4 k-points, which the program projected on s, p and d orbitals on 2×2×2. The highest energy is that of a parabola through the top three. The wind is from our own script, and not from that program. It sets each Hamiltonian into the infinite crystal, solves for the scattered waves at the Fermi level (broadened by 0.06 eV) to all orders, fills them as a current would with one relaxation time for all, in both spins, and sums their work on the atom and its yielding neighbours. Between images it interpolates the Hamiltonians by a cubic, and takes more points of that wherever the force peaks. PBEsol and RPBE take the same path, scaled to each one's own volume of the crystal, and start from the same spin state. This is a jump in the bulk, whereas atoms in a thin line mostly move along its boundaries and faces.", "our tests": "From cells of 64 sites to ones of 108 or 125, r²SCAN's K changed by 1 to 11% for the own atoms of Al, Cu and Mo, by 9 µΩ·cm (over half of a value near zero) for Rh's, and by 40% for Ni in NiAl. From about 100 sites to twice as many, it changed by 7% for that jump and by 4% for one of Al in CuAl2. Twice as many images changed it by 2% or less for Mn in Cu and Nb in Al3Nb, by 3 and 12 µΩ·cm (17% and nearly all, of values near zero) for Ir in IrAl and Rh in RhSi, and by 6 to 48% for Co in Cu, Rh, Ir, W and Co2Si, whose electronic state seems to switch on the way. A band of 11 images changed it by at most 5% in five crooked jumps, and twice the broadening raised Mo's by 11%. On unrelaxed jumps in PBEsol, a rough second route through the program's own linear response gave the force at the top within about 15% in Cu and Al and 35% in Mo. The single relaxation time is untested, and matters most where electrons and holes nearly cancel.", "lab check": "This method missed its lab check. Against 14 firmly measured effective charges times resistivities, nearly all in noble or simple metals, the main method had the wrong sign in 1 (sodium, whose cold cell distorted), and erred by a factor of 1.7 on average, with a wrong sign counted as tenfold. Against 14 less certain ones it had the wrong sign in 4, and the factor was 3.3. In transition metals its sign was wrong in 3 of 4. Most measurements include the direct force, and laboratories differ severalfold. We found none for Ru, Mo, Rh, Ir, W or a compound.", "host": {"formula": "Ti5Si3", "structure": "Mn5Si3 type", "space group": "P6_3/mcm (193)", "a, b and c in r²SCAN, Å": [7.444, 7.444, 5.115]}, "jump": {"sites": "from the Ti site 6g to another", "length, Å": 3.16, "in units of a, b and c": [0.0, 0.25, 0.5], "its path, in r²SCAN": "With its copies this jump leads only along chains. By itself it then carries matter only that way, so K along the jump needn't be that of the drift. The path bends 0.5 Å off the straight line."}, "result": {"about": "K is the current's work over the whole jump, divided by the jump's length, the charge e and the current density. It's negative where the atom is pushed along the electrons' flow, towards the anode, and K over the metal's resistivity is the wind's part of this jump's effective charge Z*. The field's direct force isn't in it. An element's measured Z* combines all the jumps that carry it through the crystal, and a solute's also has the flow of vacancies around it.", "the wind's coefficient K, in µΩ·cm, for a current along the jump": {"r²SCAN": 190, "PBEsol": 108, "RPBE": 186}, "K with the Fermi level 0.05 eV lower and higher, in r²SCAN": [193, 176], "direction": "As calculated, with the current along the jump, the wind pushes it against the electrons' flow in each method, and their range is 51% of their mean. K's real sign may be the opposite, since this method often had the wrong sign against the few, uncertain measurements in transition metals. This record's doubts may reach the sign too.", "K for other currents, over the jump's length in their direction, in r²SCAN": {"along c": 136, "across c": 294}, "the size of its mean force at 10 MA/cm², in r²SCAN, eV/µm": 0.19, "the highest energy over the start, with no current, eV": {"r²SCAN": 2.06, "PBEsol": 2.06, "RPBE": 1.98}, "rates": {"about": "The common logarithm of (kT/h) exp(−E/kT), per second, for this jump once the vacancy is there, with the highest energy as E. The prefactor is assumed, so it may be a power of ten or two off. In our tests, larger cells changed such barriers by up to 7%, or by up to about 2.5 powers of ten at 105 °C.", "105 °C": {"r²SCAN": -14.6, "PBEsol": -14.6, "RPBE": -13.5}, "400 °C": {"r²SCAN": -2.3, "PBEsol": -2.3, "RPBE": -1.7}}}, "along the path, in r²SCAN": {"the atom's progress along the jump at each image, Å": [-0.02, 0.11, 0.24, 0.38, 0.53, 0.69, 0.86, 1.04, 1.22, 1.4, 1.58, 1.76, 1.95, 2.12, 2.3, 2.47, 2.63, 2.78, 2.92, 3.05, 3.18], "energy at each image, eV": [0.0, 0.07, 0.25, 0.51, 0.82, 1.1, 1.38, 1.64, 1.85, 2.0, 2.06, 2.0, 1.85, 1.64, 1.38, 1.1, 0.82, 0.51, 0.25, 0.07, 0.0], "K in each stretch between images, µΩ·cm": [314, 373, 352, 179, 139, 144, 122, 118, 132, 121, 121, 131, 119, 122, 144, 139, 180, 354, 370, 314], "its nearest atoms in r²SCAN, Å": {"at the start": ["1 Si at 2.56", "1 Si at 2.57", "1 Si at 2.69", "1 Si at 2.75", "1 Si at 2.78"], "at the top": ["2 Si at 2.55", "2 Ti at 2.67"]}, "its moment at each image, μB": [0.0, 0.0, 0.0, 0.0, 0.5, 0.7, 0.8, 0.8, 0.8, 0.8, 0.8, 0.8, 0.8, 0.8, 0.8, 0.7, 0.5, 0.0, 0.0, 0.0, 0.0], "the whole defect's resistivity, µΩ·cm per at.%": {"by our script, with Ziman's formula, along the jump": {"at the start": 56.0, "at the middle image": 94.7}, "at the start, as a mean over directions": {"by that formula": 69.0, "by the program's own solver, in r²SCAN": 63.7}}}, "doubts": ["Some of these results are doubtful; see the notes after them."], "series": ["The electrons' wind on the host atoms in conductors for wiring"], "structures, in r²SCAN": {"crystal": {"primitive vectors, Å": [[0.0, 0.0, 5.1154], [7.4436, 0.0, 0.0], [-3.7218, 6.4464, 0.0]], "atoms, Å": ["Ti 0 4.2976 2.5577", "Ti 3.7218 2.1488 0", "Ti 3.7218 2.1488 2.5577", "Ti 0 4.2976 0", "Ti 1.8619 0 3.8366", "Ti 0.9309 1.6124 1.2788", "Ti -2.7909 4.8339 1.2788", "Ti -0.9309 1.6124 3.8366", "Ti 2.7909 4.8339 3.8366", "Ti 5.5818 0 1.2788", "Si 4.5266 0 3.8366", "Si 2.2633 3.9202 1.2788", "Si -1.4585 2.5262 1.2788", "Si -2.2633 3.9202 3.8366", "Si 1.4585 2.5262 3.8366", "Si 2.917 0 1.2788"], "supercell, in primitive vectors": [[0, 1, 2], [0, -2, -1], [3, 0, 0]]}, "the jump's two sites, Å": [[1.8619, 0.0, 3.8365], [0.9309, 1.6124, 6.3942]], "the atom and its nearest at the start, from its first site": ["Ti -0.029 -0.003 -0.031", "Si -0.408 -2.531 0.005", "Si -0.398 2.534 -0.115", "Si 2.658 0.006 -0.008", "Si 1.057 -0.001 -2.561", "Si 0.989 0.06 2.557", "Ti 1.857 -2.148 -1.275", "Ti 1.848 -2.119 1.284", "Ti 1.808 2.167 1.262", "Ti -0.931 -1.613 -2.559", "Ti 1.884 2.146 -1.292", "Ti -0.934 1.607 -2.609", "Ti -2.781 1.585 -0.03", "Ti -0.961 -1.613 2.557", "Ti -2.799 -1.623 0.001", "Ti -3.724 -0.001 -2.558", "Ti -3.709 -0.026 2.558", "Ti 3.726 0 -2.56", "Ti 3.695 -0.003 2.558", "Si 0.394 3.906 -2.533"], "the atom and its nearest at the top, from its first site": ["Ti -0.918 0.545 1.279", "Si -0.391 2.56 -0.186", "Si 1.091 -0.006 2.744", "Ti -2.875 1.663 -0.149", "Ti -0.928 -1.709 2.707", "Ti -2.845 -1.584 0.04", "Ti -3.725 -0.06 2.519", "Ti 1.797 2.113 1.279", "Si -3.15 2.408 2.492", "Si -0.42 -2.32 0.066", "Ti -1.809 4.255 1.238", "Ti 1.85 -2.082 1.32", "Si 2.735 -0.003 0.025", "Si 0.435 3.983 2.534", "Ti -0.035 -0.02 5.184", "Ti -0.966 1.592 -2.627", "Ti 1.864 2.073 -1.29", "Ti 1.796 2.19 3.848", "Si -4.839 0.006 -0.012", "Si -3.345 -2.581 2.57"]}, "notes_on_the_results": {"doubts": ["This crystal has few carriers, and our tests were in good metals, so K may be far off.", "The search found moments, which the wind's runs have, but the path was relaxed without them."]}, "run_times": ["r²SCAN relaxation of the perfect crystal (16 atoms): 30 s on 8 vCPUs (AMD EPYC).", "r²SCAN relaxations and nudged elastic band in the DFT code, in which at least one calculation stopped for want of memory (143 atoms): 3,873 s on 16 vCPUs (AMD EPYC).", "r²SCAN relaxations and nudged elastic band in the DFT code (143 atoms): 337 s on one H100.", "r²SCAN single points along a jump, with their models in local orbitals, in the DFT code (143 atoms): 12,615 s on 32 vCPUs (AMD EPYC).", "PBEsol stresses of the perfect crystal, for its volume, in the DFT code (16 atoms): 74 s on 8 vCPUs (AMD EPYC).", "PBEsol single points along a jump, with their models in local orbitals, in the DFT code (143 atoms): 8,997 s on 32 vCPUs (AMD EPYC).", "RPBE stresses of the perfect crystal, for its volume, in the DFT code (16 atoms): 69 s on 8 vCPUs (AMD EPYC).", "RPBE single points along a jump, with their models in local orbitals, in the DFT code (143 atoms): 9,439 s on 32 vCPUs (AMD EPYC).", "r²SCAN residual resistivity in the DFT code, in which at least one calculation stopped for want of memory: 200 s on 16 vCPUs (AMD EPYC 9755).", "r²SCAN residual resistivity in the DFT code (143 atoms): 82 s on one H100."]}